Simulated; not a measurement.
{"formula": "Sc6PS2", "space_group": "C2/m", "property": "a calculation that gave no result", "of": {"calculation": "magnetocrystalline anisotropy", "settings": {"functional": "r2SCAN", "self-consistent": false}}, "method": {"name": "magnetocrystalline anisotropy, for the crystal as relaxed in r²SCAN", "program": "dft"}, "notes": ["The remaining notes are on the crystal's structure and ground state.", "r²SCAN can give a metal moments that are too large, or that the real one lacks, and can choose the wrong order."], "structure": {"cell": {"a": 13.088, "b": 3.565, "c": 8.45, "beta": 104.98}, "sites": [["Sc", "4i", 0.0223, 0, 0.3109], ["Sc", "4i", 0.3115, 0, 0.3559], ["Sc", "4i", 0.3567, 0, 0.9768], ["P", "2a", 0, 0, 0], ["S", "4i", 0.3324, 0, 0.6646]], "relaxed_in": "r²SCAN", "starting_structure": "a calculated one from the Alexandria database"}, "ground_state": {"method": "r²SCAN", "program": "dft", "energy_above_hull_meV_per_atom": 73, "magnetic_order": "antiferromagnetic"}, "notes_on_the_results": {"notes": ["The anisotropy is not settled, since the spins' response to spin–orbit coupling could not be solved."]}, "run_times": {"this_calculation": ["r²SCAN single point with force-theorem magnetic anisotropy, stopped by an error (9 atoms, 225 k-points, spin-polarised): 96 s on 16 vCPUs (AMD EPYC)."]}}